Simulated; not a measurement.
{"formula": "Sr3Al3TaSi2O14", "space_group": "P321", "property": "Seebeck coefficient against doping and temperature", "of": {"carriers": "holes"}, "method": {"name": "Boltzmann equation at a constant relaxation time, on r²SCAN's bands with spin–orbit coupling", "program": "The DFT code and BoltzTraP2 26.3.1"}, "notes": ["BoltzTraP2 interpolated the bands from 45 k-points that symmetry leaves distinct, and misses further points near the edges by about 2 meV.", "Each mass is that of one parabolic band with as many holes and the same conductivity or Seebeck coefficient.", "While one sign of carrier conducts, the coefficient depends on how the relaxation time changes with energy, and not on its length. The second set of values has scattering in proportion to the density of states, which in doped crystals missed measurements by more, nearly always falling short, and sometimes had the wrong sign.", "Doping only moves the Fermi level in the static crystal's bands, which is crude at 10²¹ per cm³. Phonon drag and polarons are left out, and whether the crystal can be so doped or so heated isn't calculated.", "The remaining notes are on the crystal's structure and ground state.", "In a wide-gap oxide of Ti, V, Nb, Ta, Mo or W, the gap in r²SCAN is typically 0 to 15% below the measured edge of absorption, by our tests."], "caution": "Some of these results are doubtful; see the notes after them.", "structure": {"cell": {"a": 8.234, "c": 5.006}, "sites": [["Sr", "3e", 0.4263, 0, 0], ["Al", "3f", 0.742, 0, 0.5], ["Ta", "1a", 0, 0, 0], ["Si", "2d", "1/3", "2/3", 0.4711], ["O", "2d", "1/3", "2/3", 0.79], ["O", "6g", 0.1032, 0.2231, 0.7638], ["O", "6g", 0.1651, 0.694, 0.3415]], "relaxed_in": "r²SCAN", "starting_structure": "a calculated one from the Materials Cloud three-dimensional crystals database, as copied in the data set Massive Atomic Diversity"}, "values": {"net_doping_per_cm3": [1e+18, 1e+19, 1e+20, 1e+21], "seebeck_coefficient_microvolt_per_K": {"300 K": [746, 548, 349, 147], "600 K": [784, 586, 387, 186], "900 K": [815, 617, 418, 219]}, "seebeck_coefficient_with_scattering_by_density_of_states_microvolt_per_K": {"300 K": [715, 517, 319, 125], "600 K": [776, 577, 379, 181], "900 K": [811, 612, 414, 216]}, "seebeck_coefficient_by_axis_microvolt_per_K": {"a": {"300 K": [734, 535, 337, 137], "600 K": [786, 588, 390, 191], "900 K": [843, 645, 447, 253]}, "c": {"300 K": [747, 548, 350, 147], "600 K": [784, 586, 387, 186], "900 K": [813, 615, 416, 216]}}, "conductivity_over_relaxation_time_1e18_per_ohm_m_s": {"300 K": [0.0069, 0.069, 0.68, 6.1], "600 K": [0.0043, 0.043, 0.43, 3.8], "900 K": [0.003, 0.03, 0.3, 2.8]}, "conductivity_over_relaxation_time_by_axis_1e18_per_ohm_m_s": {"a": {"300 K": [0.00078, 0.0078, 0.077, 0.65], "600 K": [0.00046, 0.0046, 0.046, 0.41], "900 K": [0.00035, 0.0035, 0.034, 0.32]}, "c": {"300 K": [0.019, 0.19, 1.9, 17], "600 K": [0.012, 0.12, 1.2, 11], "900 K": [0.0084, 0.084, 0.84, 7.7]}}, "fermi_level_below_the_valence_band_top_eV": {"300 K": [-0.18, -0.12, -0.06, 0.01], "600 K": [-0.4, -0.28, -0.16, -0.03], "900 K": [-0.63, -0.46, -0.28, -0.09]}, "conductivity_mass_in_electron_masses": {"300 K": [4.1, 4.1, 4.1, 4.6], "600 K": [6.5, 6.6, 6.6, 7.4], "900 K": [9.3, 9.3, 9.3, 10]}, "seebeck_mass_in_electron_masses": {"300 K": [7.1, 7.1, 7.0, 5.9], "600 K": [4.8, 4.8, 4.7, 4.2], "900 K": [4.0, 4.0, 4.0, 3.8]}, "highest_power_factor_over_relaxation_time_1e10_W_per_m_K2_s": {"300 K": 14, "600 K": 13, "900 K": 13}, "doping_at_that_power_factor_per_cm3": {"300 K": 6e+20, "600 K": 9e+20, "900 K": 1e+21}, "seebeck_coefficient_at_that_power_factor_microvolt_per_K": {"300 K": 192, "600 K": 200, "900 K": 219}, "gap_of_these_bands_eV": 5.23}, "ground_state": {"method": "r²SCAN", "program": "dft", "energy_above_hull_meV_per_atom": 0, "magnetic_order": "none"}, "notes_on_the_results": {"notes": ["The bands have a gap of 5.23 eV, against a gap of 5.29 eV without spin–orbit coupling.", "Within 0.3 eV of their top, the valence bands have maxima at K (one valley), at a point near k = (0, 0, 0.33) (2 valleys, 0.01 eV lower), at A (one valley, 0.14 eV lower), at a point near k = (0, 0.15, 0.15) (2 valleys, 0.16 eV lower) and further off at other points. Here k is in the reciprocal axes of the conventional cell. Valleys with a barrier of under 15 meV between them count as one.", "The values without an axis are for grains of all orientations side by side. It can conduct under 5% as well in the plane of a and b as it does at best, so the coefficient there is of little use.", "The highest power factor is sought among the dopings of 10¹⁷ to 10²¹ per cm³ that give the coefficient the carriers' own sign, and leave the Fermi level within 0.5 eV of the gap. At 900 K it is still rising at one of those limits."], "on_the_method": {"known_error": "In our only tests with gaps over 1 eV in r²SCAN, on three oxides and TiCoSb, whose gaps reach 2.2 eV, it fell short of all 14 measured coefficients, typically by a third."}}, "run_times": {"this_property": ["r²SCAN+SOC single point with band energies, 2 runs (23 atoms, 36 k-points): 42 s (bands at 27 k-points) and 68 s (bands at 58 k-points) on 16 vCPUs (AMD EPYC).", "BoltzTraP2, band interpolation and Boltzmann transport (23 atoms, 34 bands, 45 irreducible k-points): 10 s on 4 vCPUs (AMD EPYC).", "BoltzTraP2, band interpolation and search for valleys (23 atoms, 34 bands, 45 irreducible k-points): 3 s on 4 vCPUs (AMD EPYC).", "Together these used 30 vCPU-minutes."]}}